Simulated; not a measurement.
{"material": "amorphous SiO₂/largely crystalline HfO₂ with an oxide layer of 75% Y and 25% P", "family": "dipole layers between amorphous silica and largely crystalline hafnia", "design": {"dopant": "P", "codopant": "Y", "share": 75}, "added_cations_1e14_per_cm2": {"P": 1.81, "Y": 5.44}, "method": "Learned potentials made this structure. NEP89 quenched the two films, and PET-MAD relaxed them, and then, with every mass set to 25 u, melted the middle of the stack at 5000 K, held it at 3200 K for 4.5 ps, cooled it to 1400 K in 9 ps and then to 100 K, and relaxed it. r²SCAN at 500 eV (PAW, Γ point, dipole correction) then relaxed it for up to 12 steps, towards 0.12 eV/Å. Atoms tagged 0 stayed where the potentials put them, and those tagged 2 moved as one body. The undoped stacks' and crystalline oxides' values were calculated beforehand in the DFT code, with the same PAW files. A threshold shift is the vacuum step of a blank, which is the same stack with a layer of HfO₂, less this stack's. In trials with P alone, no chain of bonds joined the silica to the hafnia in 3 of 16 cells. The shift of such a cell is that of two separate faces with the oxide between them, and not of a bonded gate stack.", "check_against_measurements": "This method missed its check: for six elements, differences between mean shifts were 0.32 V off, where 0.25 was allowed and predicting no change gives 0.44. That supports a large change's direction, and not its size. The other quantities are unchecked. No measured shift was compared for P. Measured with Y alone, in other stacks: −0.14 V for 0.1 nm of its oxide, and −0.22 V for 0.7 nm (Zheng et al., IEEE Transactions on Electron Devices, 2022).", "limits": "There is no silicon channel, gate metal or fixed charge, and the layer was put at the interface by hand. The potentials have no explicit long-range electrostatics. PET-MAD's energies favour large dipoles more than r²SCAN's do, so it probably exaggerates differences between layers. The slab's free faces can set its gap. The melt's height is fixed by an assumed volume for each oxide, which the added thickness mostly repeats.", "note": "This is one small glass. Its step scatters from glass to glass by 0.6 to 1.2 V, depending on the layer, so only the mean of many is a prediction. A state's shares are as the DFT code divides it among the atoms, and another division would give other shares.", "zero_of_the_shifts": "The blank only adds HfO₂ to HfO₂, which should shift nothing, yet its vacuum step lies 0.26 ± 0.05 V from that of the stack with no layer, for an unknown cause. So the zero of these shifts is unsure by about that much, and those from the blank were mostly more negative than the measured ones.", "threshold_shift_of_all_cells_V": {"mean": -0.339, "standard_error": 0.076, "cells": 128, "mean_from_the_stack_with_no_layer": -0.074}, "r2SCAN": {"vacuum_step_hafnia_less_silica_eV": -1.792, "slab_gap_eV": 3.715, "highest_filled_state_shares": {"Si": 0.01, "O": 0.95, "Hf": 0.02, "Y": 0.02, "P": 0.0}, "lowest_empty_state_shares": {"Si": 0.0, "O": 0.39, "Hf": 0.6, "Y": 0.0, "P": 0.01}, "threshold_shift_V": 0.098, "largest_force_left_eV_per_angstrom": 0.118, "dopants": {"P": {"effective_coordination_number": 3.74, "oxygen_bond_angstrom": 1.541, "share_of_its_oxygens_on_Si": 0.0, "share_of_its_oxygens_on_Hf": 0.75}, "Y": {"effective_coordination_number": 4.89, "oxygen_bond_angstrom": 2.219, "share_of_its_oxygens_on_Si": 0.64, "share_of_its_oxygens_on_Hf": 0.44}}, "Si_O_Si_bridges": 37, "oxygens_on_one_Si": 22, "O_O_bonds": 0}, "structure_from_the_learned_potentials": {"cell_angstrom": [10.5, 10.5, 30.0], "elements": "Si O O O O O Si O O O O O Si Si O Si O O O Si O O O Si O Si Si Si O O Si Si O Si Si Si O O O Si Si O Si O O Si O O O O O Si O Si O O O O Si O Si O Si O O O O O O O O O O O O O O O Hf Hf O O O O O Hf Hf Hf Hf O O O O O O O Hf O Hf Hf O Hf O Hf Hf O O O O O Hf O O O O O O Hf O O O Hf O O Hf Hf O Hf O O Hf O Hf Hf O Hf O O O O O O Hf Hf Y O O O O P O O Y O Y O Y P O O Y O Y O O O", "tags": "1101111100111111100001001000011101100010000010000010101010100010111001111112221212212121112122112122222122211121121221121211111222122122111222111111111111111111111111", "positions_angstrom": [[9.099, 0.819, 11.722], [0.981, 7.29, 12.323], [5.498, 1.942, 8.005], [5.359, 8.651, 12.107], [7.534, 0.622, 11.573], [3.685, 7.779, 10.174], [2.522, 6.763, 9.66], [3.143, 5.527, 16.31], [8.62, 5.064, 6.905], [3.021, 6.167, 8.211], [5.891, 4.8, 13.736], [7.202, 4.21, 11.544], [5.2, 7.901, 10.694], [6.131, 3.626, 12.684], [4.319, 7.241, 14.812], [8.171, 8.938, 15.5], [5.814, 6.37, 10.958], [2.45, 4.68, 6.002], [6.457, 4.384, 8.234], [3.416, 8.642, 6.466], [3.221, 0.674, 7.645], [8.109, 5.827, 9.54], [1.993, 8.897, 7.262], [6.089, 3.212, 7.183], [5.738, 7.598, 18.703], [8.752, 9.887, 7.527], [2.376, 6.126, 6.696], [6.188, 8.374, 8.017], [5.011, 3.895, 6.179], [4.004, 1.414, 10.084], [1.643, 5.845, 12.312], [3.687, 2.067, 11.549], [9.232, 0.253, 6.228], [7.387, 5.728, 10.989], [0.901, 8.625, 15.758], [0.744, 7.982, 7.789], [3.233, 3.182, 7.998], [9.786, 8.64, 7.7], [1.128, 7.56, 9.32], [7.53, 5.58, 8.021], [8.826, 3.444, 6.806], [0.48, 1.343, 7.845], [0.002, 1.269, 6.286], [3.533, 9.895, 5.436], [2.32, 5.654, 10.819], [3.462, 3.5, 6.398], [7.404, 2.807, 6.335], [4.726, 8.61, 7.399], [8.807, 0.345, 8.846], [3.287, 2.171, 5.492], [8.048, 6.704, 12.101], [3.953, 1.818, 8.547], [2.182, 2.575, 11.388], [2.821, 0.724, 6.039], [2.772, 5.657, 13.493], [9.991, 2.781, 5.878], [4.795, 3.211, 11.838], [9.069, 2.975, 8.348], [7.574, 5.366, 19.772], [6.768, 6.92, 7.599], [9.789, 1.638, 8.905], [0.836, 6.633, 6.858], [2.924, 6.393, 14.956], [7.237, 9.408, 7.353], [3.876, 0.944, 12.725], [9.978, 1.749, 10.546], [0.503, 4.715, 12.571], [3.229, 7.18, 5.785], [1.272, 0.677, 5.524], [7.904, 10.328, 14.706], [6.639, 2.34, 13.543], [6.143, 8.606, 9.599], [0.938, 1.962, 20.793], [1.536, 4.047, 19.653], [8.057, 6.645, 18.938], [10.053, 5.42, 24.515], [1.996, 5.426, 24.554], [7.564, 3.678, 22.746], [0.716, 2.787, 12.656], [0.848, 0.171, 24.135], [3.894, 3.708, 18.744], [10.09, 3.67, 22.558], [1.997, 8.92, 24.554], [6.331, 8.936, 20.762], [4.797, 5.432, 24.496], [5.109, 0.579, 17.011], [3.428, 8.925, 23.02], [5.082, 3.764, 20.399], [3.002, 0.821, 14.742], [3.709, 8.976, 20.766], [4.799, 1.931, 24.498], [1.581, 7.301, 15.101], [10.09, 7.172, 22.558], [4.839, 7.177, 22.538], [8.936, 1.987, 20.823], [0.334, 6.448, 20.208], [8.681, 5.428, 23.042], [6.184, 1.919, 20.41], [8.68, 1.928, 23.042], [0.848, 7.173, 24.137], [7.566, 7.18, 22.747], [6.089, 0.18, 24.13], [4.798, 8.929, 24.494], [7.522, 8.672, 19.166], [0.849, 3.672, 24.137], [2.31, 0.172, 22.736], [4.838, 3.675, 22.542], [8.82, 0.012, 19.156], [6.961, 1.766, 17.007], [3.695, 2.041, 20.922], [6.09, 3.679, 24.129], [1.279, 2.518, 17.498], [3.166, 6.887, 18.906], [7.238, 5.43, 24.559], [1.639, 9.918, 15.096], [2.312, 3.675, 22.74], [10.053, 8.928, 24.514], [2.505, 5.157, 18.204], [6.345, 0.011, 18.749], [2.0, 1.921, 24.554], [7.041, 3.922, 19.157], [6.09, 7.18, 24.126], [3.77, 5.372, 20.959], [4.216, 9.236, 17.085], [5.107, 0.135, 20.429], [10.292, 3.646, 20.48], [5.049, 0.099, 15.001], [3.429, 1.924, 23.022], [7.24, 1.931, 24.564], [7.562, 0.181, 22.748], [7.639, 1.775, 18.992], [7.238, 8.931, 24.56], [3.428, 5.427, 23.022], [10.368, 0.273, 20.42], [2.309, 7.175, 22.735], [8.68, 8.93, 23.041], [1.305, 0.286, 19.076], [3.876, 0.598, 18.839], [9.774, 8.56, 15.174], [4.837, 0.178, 22.541], [10.058, 1.922, 24.511], [10.088, 0.168, 22.555], [4.71, 7.159, 20.385], [2.386, 2.049, 19.276], [2.569, 9.072, 18.613], [6.19, 5.644, 20.615], [7.594, 8.85, 17.01], [7.239, 7.804, 14.77], [9.752, 3.078, 16.044], [0.062, 3.419, 17.286], [9.052, 8.417, 20.806], [0.557, 4.871, 17.33], [5.921, 6.837, 13.354], [0.891, 8.834, 20.898], [8.131, 1.962, 15.078], [9.467, 1.813, 13.028], [5.528, 7.705, 16.6], [10.431, 7.645, 20.949], [3.575, 1.647, 16.419], [9.86, 9.923, 11.922], [6.003, 0.161, 13.011], [9.575, 3.137, 18.532], [9.66, 8.063, 12.797], [8.75, 5.054, 20.888], [1.789, 2.265, 14.145], [0.92, 8.557, 17.333]]}, "structure_after_r2SCAN": {"cell_angstrom": [10.5, 10.5, 30.0], "elements": "Si O O O O O Si O O O O O Si Si O Si O O O Si O O O Si O Si Si Si O O Si Si O Si Si Si O O O Si Si O Si O O Si O O O O O Si O Si O O O O Si O Si O Si O O O O O O O O O O O O O O O Hf Hf O O O O O Hf Hf Hf Hf O O O O O O O Hf O Hf Hf O Hf O Hf Hf O O O O O Hf O O O O O O Hf O O O Hf O O Hf Hf O Hf O O Hf O Hf Hf O Hf O O O O O O Hf Hf Y O O O O P O O Y O Y O Y P O O Y O Y O O O", "tags": "1101111100111111100001001000011101100010000010000010101010100010111001111112221212212121112122112122222122211121121221121211111222122122111222111111111111111111111111", "positions_angstrom": [[8.961, 0.939, 11.743], [0.901, 7.42, 12.132], [5.498, 1.942, 8.005], [5.266, 8.767, 12.078], [7.419, 0.708, 11.494], [3.653, 7.875, 10.119], [2.528, 6.808, 9.633], [2.785, 5.906, 16.231], [8.62, 5.064, 6.905], [3.021, 6.167, 8.211], [5.832, 4.951, 13.66], [7.086, 4.282, 11.476], [5.152, 7.999, 10.674], [5.956, 3.774, 12.583], [4.138, 7.546, 14.762], [8.04, 9.428, 15.341], [5.752, 6.472, 10.972], [2.45, 4.68, 6.002], [6.457, 4.384, 8.234], [3.416, 8.642, 6.466], [3.221, 0.674, 7.645], [8.074, 5.873, 9.551], [1.993, 8.897, 7.262], [6.089, 3.212, 7.183], [5.443, 8.362, 18.436], [8.752, 9.887, 7.527], [2.376, 6.126, 6.696], [6.188, 8.374, 8.017], [5.011, 3.895, 6.179], [4.046, 1.433, 10.086], [1.573, 5.985, 12.214], [3.604, 2.174, 11.469], [9.232, 0.253, 6.228], [7.314, 5.812, 10.987], [0.694, 8.954, 15.65], [0.744, 7.982, 7.789], [3.233, 3.182, 7.998], [9.786, 8.64, 7.7], [1.117, 7.567, 9.311], [7.53, 5.58, 8.021], [8.826, 3.444, 6.806], [0.48, 1.343, 7.845], [0.002, 1.269, 6.286], [3.533, 9.895, 5.436], [2.354, 5.71, 10.798], [3.462, 3.5, 6.398], [7.404, 2.807, 6.335], [4.726, 8.61, 7.399], [8.807, 0.345, 8.846], [3.287, 2.171, 5.492], [7.978, 6.758, 12.127], [3.953, 1.818, 8.547], [2.1, 2.618, 11.181], [2.821, 0.724, 6.039], [2.641, 5.898, 13.454], [9.991, 2.781, 5.878], [4.597, 3.422, 11.757], [9.069, 2.975, 8.348], [7.298, 6.06, 19.572], [6.768, 6.92, 7.599], [9.789, 1.638, 8.905], [0.836, 6.633, 6.858], [2.714, 6.726, 14.86], [7.237, 9.408, 7.353], [3.82, 1.1, 12.696], [9.949, 1.787, 10.546], [0.433, 4.85, 12.426], [3.229, 7.18, 5.785], [1.272, 0.677, 5.524], [7.889, 10.86, 14.63], [6.417, 2.465, 13.415], [6.149, 8.644, 9.594], [0.631, 2.632, 20.638], [1.226, 4.722, 19.549], [7.783, 7.346, 18.766], [9.771, 6.127, 24.322], [1.714, 6.133, 24.362], [7.282, 4.385, 22.554], [0.547, 2.92, 12.338], [0.566, 0.877, 23.942], [3.584, 4.388, 18.605], [9.808, 4.376, 22.365], [1.715, 9.626, 24.362], [6.04, 9.616, 20.559], [4.516, 6.139, 24.303], [4.837, 1.31, 16.869], [3.146, 9.631, 22.827], [4.792, 4.46, 20.212], [2.82, 1.081, 14.561], [3.422, 9.689, 20.57], [4.517, 2.638, 24.305], [1.373, 7.671, 14.896], [9.808, 7.879, 22.366], [4.557, 7.883, 22.345], [8.633, 2.664, 20.644], [0.066, 7.174, 20.008], [8.399, 6.134, 22.85], [5.893, 2.608, 20.196], [8.398, 2.634, 22.849], [0.566, 7.879, 23.944], [7.284, 7.886, 22.554], [5.807, 0.887, 23.937], [4.516, 9.636, 24.301], [7.24, 9.338, 18.949], [0.568, 4.378, 23.944], [2.028, 0.879, 22.544], [4.556, 4.382, 22.349], [8.526, 0.702, 18.95], [6.715, 2.427, 16.812], [3.41, 2.741, 20.755], [5.808, 4.386, 23.937], [1.112, 3.29, 17.314], [2.919, 7.58, 18.734], [6.956, 6.136, 24.366], [1.419, 10.252, 15.02], [2.03, 4.382, 22.547], [9.771, 9.635, 24.321], [2.166, 5.855, 18.12], [6.056, 0.677, 18.549], [1.718, 2.628, 24.361], [6.802, 4.609, 18.959], [5.808, 7.886, 23.934], [3.486, 6.076, 20.765], [3.697, 10.016, 16.978], [4.819, 0.825, 20.232], [9.967, 4.308, 20.3], [5.037, 0.271, 15.081], [3.147, 2.631, 22.83], [6.958, 2.638, 24.372], [7.28, 0.888, 22.555], [7.36, 2.459, 18.789], [6.956, 9.638, 24.367], [3.146, 6.134, 22.829], [10.058, 0.965, 20.227], [2.027, 7.882, 22.542], [8.398, 9.637, 22.848], [0.97, 0.998, 18.855], [3.602, 1.381, 18.647], [9.586, 8.866, 15.068], [4.555, 0.884, 22.348], [9.776, 2.628, 24.318], [9.806, 0.875, 22.362], [4.455, 7.876, 20.154], [2.082, 2.754, 19.138], [2.203, 9.731, 18.504], [5.902, 6.345, 20.386], [7.421, 9.41, 16.824], [7.034, 8.44, 14.494], [9.554, 3.725, 15.858], [-0.183, 4.093, 17.117], [8.783, 9.135, 20.615], [0.18, 5.572, 17.25], [5.824, 7.006, 13.375], [0.615, 9.547, 20.718], [7.986, 2.488, 14.923], [9.267, 2.089, 12.913], [5.175, 8.706, 16.312], [10.152, 8.359, 20.759], [3.44, 2.281, 15.954], [9.739, 10.073, 12.043], [5.993, 0.257, 13.034], [9.338, 3.693, 18.345], [9.605, 8.135, 12.767], [8.467, 5.757, 20.698], [1.546, 2.36, 13.857], [0.697, 8.872, 17.222]]}, "run_times": ["melt and quench of 2 cells with the learned potential PET-MAD, 64 runs (166 atoms): 2,109 to 5,119 s each on 4 vCPUs (AMD EPYC, Intel Xeon).", "r²SCAN relaxation, 128 runs (166 atoms): 110 to 1,414 s each on 16 vCPUs (AMD EPYC, Intel Xeon).", "HSE06 single point, 4 runs (166 atoms): 738 to 1,141 s each on 16 vCPUs (Intel Xeon)."]}